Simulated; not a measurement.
{"material": "MoSe₂ on antimonene", "family": "stacked monolayers of unlike semiconductors", "design": {"first": "antimonene", "second": "MoSe2"}, "what": "The band offsets of one monolayer on another. The barrier for an electron is the second sheet's conduction edge less the first's, and for a hole the first's valence edge less the second's. Where a sheet's two faces are of different elements, the one named last faces the other sheet. A polar sheet's free structure may be given either way up. No sheet's stability was tested. Structures are Cartesian, in Å.", "method": "Each free sheet is relaxed in r²SCAN+rVV10 within its structure type, after a rough relaxation in PBEsol. Its band edges against the vacuum are HSE06's, with r²SCAN's shift by spin–orbit coupling. A slightly strained common cell, relaxed in r²SCAN+rVV10, adds the dipole that joining makes. It stands for a twisted or incommensurate stack, on which the spacing and binding depend. The sheets' mixing of states and screening of each other are left out, as are excitons, and an alloy is one ordered cell. All is in VASP, without spin polarisation.", "check_against_measurements": {"summary": "No barrier for electrons was scored against a measurement in this family. Five between dichalcogenides of Mo, W or Pt were missed by 0.07 eV on average (Baranowski 2017, Li 2021, Catanzaro 2023, Zhao 2024, Zhang 2025). The one that was found for another sheet, from MoS₂ into BN, is converted from two measurements for holes that disagree (Xing 2020, Huberich 2026), and the calculation is 1.3 eV under their mean. The barrier for holes failed its check, mostly through doubtful measurements that it missed by up to 2.8 eV, as from WSe₂ into SnS₂ (Zribi 2019). It was 0.4 to 0.5 eV too small into BN from three dichalcogenides (Ulstrup 2019, Sushko 2020, Magorrian 2022), and 0.4 too large from MoSe₂ into PbI₂ (Xiao 2020). From WS₂ into GaS it is 0.97 eV, against 0.58 for stoichiometric GaS and 0.92 for a sulphur-poor film (Lu 2021). The least change below is a guess from those misses. No binding energy was checked.", "properties": {"barrier for electrons": {"bar": "unchecked", "least_change_taken_as_resolved": "0.6 eV"}}, "failed": {"barrier for holes": "an error in a change of 1.12 eV, against a bar of 0.35 and 1.07 for predicting no change, mostly through three doubtful measurements among nine"}}, "caution": "Some of these results are doubtful; see the notes after them.", "first": {"name": "antimonene", "formula": "Sb", "structure_type": "a buckled honeycomb", "edges_against_the_facing_vacuum_eV": {"r2SCAN": {"valence": -5.048, "conduction": -3.543}, "HSE06": {"valence": -5.178, "conduction": -3.441}, "HSE06_with_spin_orbit_shift": {"valence": -4.907, "conduction": -3.442}}, "edges_in_this_cell's_zone": ["Γ", "0.59 Å⁻¹ from Γ"], "gap_eV": 1.466, "least_direct_gap_eV": 1.919, "vacuum_rise_from_far_to_facing_side_eV": -0.0, "before_relaxing": {"symbols": ["Sb", "Sb"], "cell": [[4.292, 0.0, 0.0], [-2.146, 3.716981, 0.0], [0.0, 0.0, 15.506512]], "positions": [[0.0, 0.0, 7.0], [0.0, 2.477987, 8.506512]]}, "relaxed": {"symbols": ["Sb", "Sb"], "cell": [[4.071427, 0.0, 0.0], [-2.035714, 3.525959, 0.0], [0.0, 0.0, 15.631252]], "positions": [[0.0, 0.0, 7.0], [0.0, 2.35064, 8.631252]]}}, "second": {"name": "MoSe2", "formula": "MoSe2", "structure_type": "trigonal prisms, like MoS₂", "edges_against_the_facing_vacuum_eV": {"r2SCAN": {"valence": -5.551, "conduction": -3.987}, "HSE06": {"valence": -5.744, "conduction": -3.84}, "HSE06_with_spin_orbit_shift": {"valence": -5.643, "conduction": -3.849}}, "edges_in_this_cell's_zone": ["K", "K"], "gap_eV": 1.795, "least_direct_gap_eV": 1.795, "vacuum_rise_from_far_to_facing_side_eV": 0.0, "before_relaxing": {"symbols": ["Se", "Mo", "Se"], "cell": [[3.3536, 0.0, 0.0], [-1.6768, 2.904303, 0.0], [0.0, 0.0, 17.349461]], "positions": [[-0.0, 1.936202, 7.0], [0.0, 0.0, 8.674731], [-0.0, 1.936202, 10.349461]]}, "relaxed": {"symbols": ["Se", "Mo", "Se"], "cell": [[3.307754, 0.0, 0.0], [-1.653877, 2.864599, 0.0], [0.0, 0.0, 17.318361]], "positions": [[-0.0, 1.909733, 7.0], [-0.0, 0.0, 8.65918], [-0.0, 1.909733, 10.318361]]}}, "alignment": "type II, with electrons in MoSe₂ and holes in antimonene, 1.11 eV apart", "barriers_from_first_into_second_eV": {"electron": -0.356, "hole": 0.685}, "stack": {"principal_strains": [[-0.0117, -0.0117], [0.0121, 0.0121]], "spacing_A": 3.669, "rigid_binding_meV_per_A2": 13.98, "rise_of_second_sheet_by_the_dipole_eV": 0.052, "before_relaxing": {"symbols": ["Sb", "Sb", "Sb", "Sb", "Sb", "Sb", "Sb", "Sb", "Sb", "Sb", "Sb", "Sb", "Sb", "Sb", "Sb", "Sb", "Sb", "Sb", "Se", "Mo", "Se", "Se", "Mo", "Se", "Se", "Mo", "Se", "Se", "Mo", "Se", "Se", "Mo", "Se", "Se", "Mo", "Se", "Se", "Mo", "Se", "Se", "Mo", "Se", "Se", "Mo", "Se", "Se", "Mo", "Se", "Se", "Mo", "Se", "Se", "Mo", "Se", "Se", "Mo", "Se"], "cell": [[12.071138, 0.0, 0.0], [-6.03557, 10.453912, 0.0], [0.0, 0.0, 22.810613]], "positions": [[0.0, 0.0, 7.0], [0.0, 2.323092, 8.631252], [-2.011857, 3.484637, 7.0], [-2.011856, 5.807729, 8.631252], [-4.023713, 6.969274, 7.0], [-4.023713, 9.292367, 8.631252], [4.023713, 0.0, 7.0], [4.023713, 2.323092, 8.631252], [2.011856, 3.484637, 7.0], [2.011856, 5.807729, 8.631252], [-0.0, 6.969274, 7.0], [-0.0, 9.292367, 8.631252], [8.047425, 0.0, 7.0], [8.047425, 2.323092, 8.631252], [6.035569, 3.484637, 7.0], [6.035569, 5.807729, 8.631252], [4.023712, 6.969274, 7.0], [4.023712, 9.292367, 8.631252], [8.666941, 1.242196, 15.810613], [10.059765, 2.582441, 14.151433], [8.666941, 1.242196, 12.492252], [6.345568, 3.654637, 15.810613], [7.738392, 4.994882, 14.151433], [6.345568, 3.654637, 12.492252], [5.41702, 0.438049, 15.810613], [6.809843, 1.778294, 14.151433], [5.41702, 0.438049, 12.492252], [4.024196, 6.067078, 15.810613], [5.417019, 7.407323, 14.151433], [4.024196, 6.067078, 12.492252], [3.095647, 2.85049, 15.810613], [4.48847, 4.190735, 14.151433], [3.095647, 2.85049, 12.492252], [-3.868472, 10.087813, 15.810613], [3.559922, 0.974147, 14.151433], [-3.868472, 10.087813, 12.492252], [1.702823, 8.479519, 15.810613], [3.095646, 9.819765, 14.151433], [1.702823, 8.479519, 12.492252], [0.774274, 5.262931, 15.810613], [2.167098, 6.603176, 14.151433], [0.774274, 5.262931, 12.492252], [-0.154275, 2.046343, 15.810613], [1.238549, 3.386588, 14.151433], [-0.154275, 2.046343, 12.492252], [4.952744, 9.283666, 15.810613], [0.31, 0.17, 14.151433], [4.952744, 9.283666, 12.492252], [-1.547099, 7.675372, 15.810613], [-0.154275, 9.015618, 14.151433], [-1.547099, 7.675372, 12.492252], [9.59549, 4.458784, 15.810613], [-1.082824, 5.799029, 14.151433], [9.59549, 4.458784, 12.492252], [7.274117, 6.871225, 15.810613], [-3.404197, 8.211471, 14.151433], [7.274117, 6.871225, 12.492252]]}, "relaxed": {"symbols": ["Sb", "Sb", "Sb", "Sb", "Sb", "Sb", "Sb", "Sb", "Sb", "Sb", "Sb", "Sb", "Sb", "Sb", "Sb", "Sb", "Sb", "Sb", "Se", "Mo", "Se", "Se", "Mo", "Se", "Se", "Mo", "Se", "Se", "Mo", "Se", "Se", "Mo", "Se", "Se", "Mo", "Se", "Se", "Mo", "Se", "Se", "Mo", "Se", "Se", "Mo", "Se", "Se", "Mo", "Se", "Se", "Mo", "Se", "Se", "Mo", "Se", "Se", "Mo", "Se"], "cell": [[12.071138, 0.0, 0.0], [-6.03557, 10.453912, 0.0], [0.0, 0.0, 22.618315]], "positions": [[-0.001496, -0.002251, 7.003753], [0.002172, 2.327094, 8.640315], [10.056057, 3.487476, 7.002019], [-2.010774, 5.810245, 8.654428], [8.046443, 6.963729, 7.001155], [-4.025089, 9.28408, 8.646547], [4.024693, -0.002525, 7.003735], [4.029745, 2.320045, 8.650592], [2.017708, 3.487607, 7.002417], [2.016753, 5.810578, 8.654162], [0.00146, 6.969583, 7.005498], [-0.00064, 9.29104, 8.656972], [8.04273, 0.002864, 7.003785], [8.044054, 2.328176, 8.652782], [6.035473, 3.486861, 7.0], [6.034272, 5.806182, 8.655653], [4.02565, 6.968838, 7.002124], [4.015983, 9.29273, 8.648527], [8.665429, 1.240908, 15.613621], [10.05772, 2.580595, 13.971439], [8.671124, 1.235298, 12.321205], [6.345334, 3.654293, 15.609932], [7.737774, 4.994464, 13.962954], [6.343838, 3.653783, 12.312788], [5.418174, 0.438275, 15.611459], [6.810148, 1.777922, 13.963674], [5.415999, 0.440814, 12.314816], [4.024257, 6.066813, 15.610731], [5.418973, 7.406196, 13.966288], [4.024194, 6.067792, 12.314612], [3.096535, 2.851997, 15.614763], [4.487981, 4.19167, 13.964508], [3.088189, 2.854539, 12.324438], [-3.866126, 10.087088, 15.615605], [3.561223, 0.977461, 13.969581], [-3.866933, 10.095881, 12.3286], [1.702243, 8.478846, 15.610142], [3.097558, 9.817074, 13.967806], [1.70479, 8.47826, 12.314395], [0.772928, 5.264599, 15.61316], [2.16618, 6.602179, 13.963777], [0.767501, 5.259289, 12.319766], [-0.155234, 2.046849, 15.618315], [1.236157, 3.387765, 13.972968], [-0.156211, 2.042617, 12.336112], [4.952676, 9.281317, 15.615919], [0.311429, 0.16949, 13.976454], [4.96148, 9.284235, 12.326624], [-1.546435, 7.676026, 15.610854], [-0.15391, 9.016591, 13.962885], [-1.547026, 7.677808, 12.313919], [-2.476721, 4.459551, 15.612008], [-1.08532, 5.799239, 13.965051], [-2.476679, 4.453106, 12.318015], [7.275156, 6.870653, 15.611195], [-3.402499, 8.212859, 13.966301], [7.277676, 6.874478, 12.315969]]}}, "notes_on_the_results": {"warnings": ["One barrier is too near zero for this method to settle the type of alignment."]}, "run_times": ["r²SCAN+rVV10 relaxation of a free sheet in VASP, on 8×8 k-points (2 atoms): 122 s on 16 vCPUs (AMD EPYC).", "r²SCAN and HSE06 bands of a free sheet in VASP, on 12×12 k-points (2 atoms): 105 s on 16 vCPUs (AMD EPYC).", "r²SCAN bands of a free sheet with spin–orbit coupling in VASP, on 24×24 k-points (2 atoms): 168 s on 16 vCPUs (AMD EPYC).", "r²SCAN+rVV10 relaxation of a free sheet in VASP, on 10×10 k-points (3 atoms): 293 s on 16 vCPUs (Intel Xeon).", "r²SCAN and HSE06 bands of a free sheet in VASP, on 18×18 k-points (3 atoms): 258 s on 16 vCPUs (Intel Xeon).", "r²SCAN bands of a free sheet with spin–orbit coupling in VASP, on 36×36 k-points (3 atoms): 449 s on 16 vCPUs (Intel Xeon).", "r²SCAN+rVV10 search for the stack's spacing in VASP, on 2×2 k-points (57 atoms): 2,794 s on 60 vCPUs (AMD EPYC).", "r²SCAN+rVV10 relaxation of the stack in VASP, on 2×2 k-points (57 atoms): 1,250 s on 60 vCPUs (AMD EPYC).", "r²SCAN+rVV10 energy and dipole of the stack in VASP, on 2×2 k-points (57 atoms): 779 s on 60 vCPUs (AMD EPYC).", "r²SCAN+rVV10 energy and dipole of the stack's lower sheet in VASP, on 2×2 k-points (18 atoms): 261 s on 60 vCPUs (AMD EPYC).", "r²SCAN+rVV10 energy and dipole of the stack's upper sheet in VASP, on 2×2 k-points (39 atoms): 248 s on 60 vCPUs (Intel Xeon)."]}